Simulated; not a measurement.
{"formula": "Ba3SnTeS4", "space_group": "Cmcm", "property": "electric field gradients and quadrupole couplings", "method": {"name": "r²SCAN+rVV10", "program": "dft", "known_error": "In our tests on 74 crystals, 83 quadrupole couplings of various elements lay typically 10% from the measured ones, and within 25% four times in five, though small ones can be far off."}, "notes": ["The gradients are for atoms at rest. Vzz is the tensor's principal value of largest size. A coupling is the size of eQVzz/h, for the isotope's tabulated quadrupole moment Q (Stone, IAEA, INDC(NDS)-0833, 2021). A site's number counts its element's sites in the structure's order.", "Spin–orbit coupling is left out, which can move the gradients at and beside Sn and Te. In our tests it moved some heavy elements' by next to nothing, and Bi's in Bi₂Se₃ by over half.", "The remaining notes are on the crystal's structure and ground state.", "The gap in r²SCAN+rVV10 is typically 20 to 30% too narrow, by our tests.", "With spin–orbit coupling a gap in r²SCAN+rVV10 is usually too narrow, so it needn't be nearer the real one than the gap without."], "structure": {"cell": {"a": 6.968, "b": 16.442, "c": 9.795}, "sites": [["Ba", "4c", 0, 0.0498, 0.25], ["Ba", "8f", 0, 0.3456, 0.0164], ["Sn", "4c", 0, 0.8162, 0.25], ["Te", "4c", 0, 0.504, 0.25], ["S", "8f", 0, 0.1068, 0.5475], ["S", "8g", 0.2264, 0.2313, 0.25]], "relaxed_in": "r²SCAN+rVV10", "starting_structure": "a calculated one from the Open Quantum Materials Database"}, "values": {"sites": {"Ba1": {"Vzz_1e21_V_per_m2": -2.0, "asymmetry": 0.06, "isotope": "137Ba", "quadrupole_coupling_size_MHz": 11.4, "highest_NQR_line_MHz": 5.72}, "Ba2": {"Vzz_1e21_V_per_m2": -5.03, "asymmetry": 0.28, "isotope": "137Ba", "quadrupole_coupling_size_MHz": 28.7, "highest_NQR_line_MHz": 14.5}, "Sn": {"Vzz_1e21_V_per_m2": 1.75, "asymmetry": 0.53}, "Te": {"Vzz_1e21_V_per_m2": 1.71, "asymmetry": 0.3}, "S1": {"Vzz_1e21_V_per_m2": 12.2, "asymmetry": 0.12, "Vzz_axis": "towards a neighbouring Sn", "isotope": "33S", "quadrupole_coupling_size_MHz": 20.5, "highest_NQR_line_MHz": 10.3}, "S2": {"Vzz_1e21_V_per_m2": 11.3, "asymmetry": 0.12, "Vzz_axis": "towards a neighbouring Sn", "isotope": "33S", "quadrupole_coupling_size_MHz": 18.9, "highest_NQR_line_MHz": 9.46}}}, "ground_state": {"method": "r²SCAN+rVV10", "program": "dft", "energy_above_hull_meV_per_atom": 10, "magnetic_order": "none"}, "notes_on_the_results": {"notes": ["By Löwdin's projections, S1's p orbital along the axis of Vzz holds 1.35 electrons, and the two across it 1.70 each on average; S2's p orbital along the axis of Vzz holds 1.37 electrons, and the two across it 1.68 each on average. These counts move charge from anions to cations, so they compare only between sites with like neighbours, and to about 0.03 electron. In our tests such counts followed large changes of a gradient, but not always those of about 10%."]}, "run_times": {"this_property": ["r²SCAN+rVV10 single point with electric field gradients (18 atoms, 72 k-points): 13 s on 16 vCPUs (AMD EPYC).", "r²SCAN+rVV10 single point (18 atoms, 72 k-points): 14 s on 16 vCPUs (AMD EPYC).", "Together these used 7.2 vCPU-minutes."]}}